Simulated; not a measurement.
{"formula": "Sr2PdRhO6", "space_group": "C2/m", "property": "relaxed structure and formation energy", "method": {"name": "r²SCAN", "program": "dft", "known_error": "On oxides and halides in our tests, it missed measured formation enthalpies by 0.07 eV per atom and volumes by 1% on average. Its competing phases and elements may have used any of our builds. Put on one zero, their energies agreed within 0.13 meV per atom in nine of ten, but about one magnetic run in fifty ended in another state."}, "notes": ["A learned potential took the relaxation's first steps, and DFT finished it. No distortion of lower symmetry was looked for, except any that an order of spins or orbitals brings, so the crystal may be unstable against one.", "The hull is built from a list of measured and predicted phases of these elements, in the same method. Most of those were relaxed by a learned potential and then loosely by DFT, which in a few left the potential's cell as it was.", "In our tests the cohesive energies of 22 transition metals missed by 0.4 eV per atom on average, and a compound carries its elements' errors in proportion.", "A label such as O1 counts that element's sites, in the structure's order.", "The formation energy is relative to fcc Sr (ferromagnetic in r²SCAN, unlike the real metal; the moments lower that metal by about 8 meV per Sr atom), fcc Pd (ferromagnetic in r²SCAN, unlike the real metal; the moments lower that metal by about 10 meV per Pd atom), fcc Rh and O₂ molecules.", "Our list of phases has no other structure of this formula, so none was compared.", "Its gap is called direct or indirect in the zone of the magnetic cell, which is twice as large as the crystal's primitive cell and folds its bands.", "The calculation leaves out spin–orbit coupling, which is strong on Rh, and can change or remove the moments, and with them the order and any gap.", "r²SCAN can choose the wrong magnetic order, or give one to a crystal that really has none."], "caution": "Some of these results are doubtful; see the notes after them.", "values": {"formation_energy_eV_per_atom": -1.702, "energy_above_hull_meV_per_atom": 39, "cohesive_energy_eV_per_atom": 4.72, "band_gap_eV": 0.31, "gap_is_direct": false, "least_direct_gap_eV": 0.36, "density_g_per_cm3": 6.49, "volume_Å3_per_atom": 12.29, "magnetic_order": "antiferromagnetic", "kind_of_order_is_decided_in_this_method": true, "net_moment_μB_per_formula_unit": 0.0, "dimensions_of_bonding": 3, "is_polar": false, "nearest_neighbours_Å": {"Rh–O": 1.97, "Pd–O": 2.04, "Sr–O": 2.4}, "neighbours": {"Sr": "11 O at 2.40 to 3.13 Å [1 more O at 3.27 Å]", "Pd": "6 O at 2.04 Å [PdO₆ octahedron, angles 84 to 96°]", "Rh": "6 O (4 at 1.97 and 2 at 2.04 Å) [RhO₆ octahedron]", "O1": "1 Rh at 2.04 Å, 1 Pd at 2.04 Å (Rh–O–Pd 154°) and 3 Sr (1 at 2.40 and 2 at 2.78 Å)", "O2": "1 Rh at 1.97 Å, 1 Pd at 2.04 Å (Rh–O–Pd 158°) and 4 Sr (2 at 2.51 to 2.53 and 2 at 3.05 to 3.13 Å)"}, "shortest_distances_of_other_pairs_Å": {"Sr–Rh": 3.38, "Sr–Pd": 3.38, "Sr–Sr": 3.9, "Pd–Rh": 3.94}, "lowest_mixture_of_other_formulas": [{"formula": "Sr2Rh3O8", "space_group": "C2/m", "share_of_atoms": 0.433, "formation_energy_eV_per_atom": -1.652, "structure_is_from": "Alexandria"}, {"formula": "Sr7Pd4O15", "space_group": "Pc", "share_of_atoms": 0.4, "formation_energy_eV_per_atom": -1.985, "structure_is_by_analogy": true}, {"formula": "Sr2Pd3O8", "space_group": "C2/m", "share_of_atoms": 0.167, "formation_energy_eV_per_atom": -1.389, "structure_is_from": "Alexandria"}], "energy_above_that_mixture_meV_per_atom": 39}, "structure": {"cell": {"a": 9.678, "b": 5.467, "c": 5.669, "beta": 124.97}, "sites": [["Sr", "4i", 0.2497, 0, 0.7454], ["Pd", "2a", 0, 0, 0], ["Rh", "2d", 0, 0.5, 0.5], ["O", "4i", 0.2509, 0, 0.1692], ["O", "8j", 0.0485, 0.2502, 0.306]], "relaxed_in": "r²SCAN", "before_relaxation": {"source": "a calculated one from the Alexandria database", "space_group": "C2/m", "cell": {"a": 9.775, "b": 5.563, "c": 5.777, "beta": 125.09}, "sites": [["Sr", "4i", 0.2493, 0, 0.7431], ["Pd", "2a", 0, 0, 0], ["Rh", "2d", 0, 0.5, 0.5], ["O", "4i", 0.2531, 0, 0.1654], ["O", "8j", 0.0525, 0.2501, 0.3108]]}}, "notes_on_the_results": {"notes": ["Through its 11 O, Sr shares faces with 4 Sr, 3 Pd and 3 Rh, edges with 2 Sr, 1 Pd and 1 Rh, and corners with 10 Sr. Through its 6 O, Pd shares faces with 6 Sr, edges with 2 Sr, and corners with 6 Rh. Through its 6 O, Rh shares faces with 6 Sr, edges with 2 Sr, and corners with 6 Pd.", "Without a U, the gap in r²SCAN of a compound with moments on an open d shell can be several times too narrow."]}, "run_times": {"relaxation_and_ground_state": ["The learned potential PET-MAD, first guess at the structure, which DFT may not use (10 atoms): 12 s on 4 vCPUs (AMD EPYC).", "r²SCAN single point, 4 runs (10 atoms): from 11 s (6×6×6 k-mesh, light settings) to 19 s (6×6×6 k-mesh, spin-polarised, light settings) on 4 vCPUs (AMD EPYC), summing to 63 s.", "r²SCAN single point, 10 runs (spin-polarised): from 10 s (20 atoms, 108 k-points, light settings) to 66 s (20 atoms, 400 k-points) on 16 vCPUs (AMD EPYC), summing to 3.2 min.", "r²SCAN relaxation (10 atoms, 300 k-points, spin-polarised, 8 steps): 21 s on 16 vCPUs (AMD EPYC).", "r²SCAN single point with band energies, 2 runs (20 atoms, 400 k-points, spin-polarised): 65 s (bands at 45 k-points) and 90 s (bands at 286 k-points) on 16 vCPUs (AMD EPYC).", "Together these used 1.7 vCPU-hours."]}}